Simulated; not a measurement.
{"formula": "C8H8N4S", "space_group": "P-1", "property": "electric field gradients and quadrupole couplings", "method": {"name": "r²SCAN+rVV10", "program": "dft", "known_error": "In our tests on 74 crystals, 83 quadrupole couplings of various elements lay typically 10% from the measured ones, and within 25% four times in five, though small ones can be far off."}, "notes": ["The gradients are for atoms at rest. Vzz is the tensor's principal value of largest size. A coupling is the size of eQVzz/h, for the isotope's tabulated quadrupole moment Q (Stone, IAEA, INDC(NDS)-0833, 2021). A site's number counts its element's sites in the structure's order.", "Our tests had no ²H, and no ¹⁴N in a molecule. Where water or a CH₃, NH₃ or NH₄ group turns, a measured coupling is an average, and can be far smaller.", "The remaining notes are on the crystal's structure and ground state.", "In a crystal of molecules, the gap in r²SCAN+rVV10 was typically 35 to 45% narrower than by G₀W₀ in our tests."], "caution": "Some of these results are doubtful; see the notes after them.", "structure": {"cell": {"a": 6.169, "b": 6.784, "c": 9.871, "alpha": 83.7, "beta": 84.53, "gamma": 76.97}, "sites": [["C", "2i", 0.0316, 0.2082, 0.0996], ["C", "2i", 0.0553, 0.6351, 0.2742], ["C", "2i", 0.0707, 0.2503, 0.952], ["C", "2i", 0.1022, 0.6747, 0.1345], ["C", "2i", 0.1336, 0.8228, 0.689], ["C", "2i", 0.1638, 0.3301, 0.6701], ["C", "2i", 0.2917, 0.2135, 0.8947], ["C", "2i", 0.3369, 0.2531, 0.7554], ["H", "2i", 0.1778, 0.0491, 0.3907], ["H", "2i", 0.1915, 0.5777, 0.3398], ["H", "2i", 0.2016, 0.3609, 0.5614], ["H", "2i", 0.272, 0.6492, 0.0905], ["H", "2i", 0.4278, 0.1555, 0.9597], ["H", "2i", 0.4448, 0.5577, 0.8359], ["H", "2i", 0.4803, 0.7912, 0.8278], ["H", "2i", 0.5083, 0.2226, 0.7127], ["N", "2i", 0.0895, 0.1208, 0.3092], ["N", "2i", 0.1704, 0.7646, 0.8246], ["N", "2i", 0.1927, 0.1368, 0.1817], ["N", "2i", 0.3814, 0.6956, 0.8722], ["S", "2i", 0.3327, 0.8203, 0.5619]], "relaxed_in": "r²SCAN+rVV10", "starting_structure": "a measured one from the Crystallography Open Database"}, "values": {"sites": {"C1": {"Vzz_1e21_V_per_m2": -2.17, "asymmetry": 0.12}, "C2": {"Vzz_1e21_V_per_m2": 3.02, "asymmetry": 0.09}, "C3": {"Vzz_1e21_V_per_m2": -2.05, "asymmetry": 0.83}, "C4": {"Vzz_1e21_V_per_m2": 3.16, "asymmetry": 0.26}, "C5": {"Vzz_1e21_V_per_m2": -1.61, "asymmetry": 0.52}, "C6": {"Vzz_1e21_V_per_m2": 3.38, "asymmetry": 0.08}, "C7": {"Vzz_1e21_V_per_m2": 3.0, "asymmetry": 0.21}, "C8": {"Vzz_1e21_V_per_m2": 3.04, "asymmetry": 0.08}, "H1": {"Vzz_1e21_V_per_m2": 2.84, "asymmetry": 0.2, "isotope": "2H", "quadrupole_coupling_size_MHz": 0.197, "highest_NQR_line_MHz": 0.157}, "H2": {"Vzz_1e21_V_per_m2": 2.82, "asymmetry": 0.07, "isotope": "2H", "quadrupole_coupling_size_MHz": 0.195, "highest_NQR_line_MHz": 0.15}, "H3": {"Vzz_1e21_V_per_m2": 2.88, "asymmetry": 0.06, "isotope": "2H", "quadrupole_coupling_size_MHz": 0.199, "highest_NQR_line_MHz": 0.152}, "H4": {"Vzz_1e21_V_per_m2": 2.84, "asymmetry": 0.06, "isotope": "2H", "quadrupole_coupling_size_MHz": 0.197, "highest_NQR_line_MHz": 0.15}, "H5": {"Vzz_1e21_V_per_m2": 2.87, "asymmetry": 0.06, "isotope": "2H", "quadrupole_coupling_size_MHz": 0.199, "highest_NQR_line_MHz": 0.152}, "H6": {"Vzz_1e21_V_per_m2": 3.48, "asymmetry": 0.18, "isotope": "2H", "quadrupole_coupling_size_MHz": 0.24, "highest_NQR_line_MHz": 0.191}, "H7": {"Vzz_1e21_V_per_m2": 3.16, "asymmetry": 0.19, "isotope": "2H", "quadrupole_coupling_size_MHz": 0.218, "highest_NQR_line_MHz": 0.174}, "H8": {"Vzz_1e21_V_per_m2": 2.87, "asymmetry": 0.05, "isotope": "2H", "quadrupole_coupling_size_MHz": 0.198, "highest_NQR_line_MHz": 0.151}, "N1": {"Vzz_1e21_V_per_m2": -6.86, "asymmetry": 0.86, "Vzz_axis": "at 87° to the line to its nearest atom, an H", "isotope": "14N", "quadrupole_coupling_size_MHz": 3.39, "highest_NQR_line_MHz": 3.27}, "N2": {"Vzz_1e21_V_per_m2": -8.47, "asymmetry": 0.44, "Vzz_axis": "at 89° to its shortest bond (to C)", "isotope": "14N", "quadrupole_coupling_size_MHz": 4.19, "highest_NQR_line_MHz": 3.6}, "N3": {"Vzz_1e21_V_per_m2": 8.1, "asymmetry": 0.96, "Vzz_axis": "at 54° to its shortest bond (to C)", "isotope": "14N", "quadrupole_coupling_size_MHz": 4.0, "highest_NQR_line_MHz": 3.96}, "N4": {"Vzz_1e21_V_per_m2": -12.3, "asymmetry": 0.83, "Vzz_axis": "at 61° to the line to its nearest atom, an H", "isotope": "14N", "quadrupole_coupling_size_MHz": 6.1, "highest_NQR_line_MHz": 5.85}, "S": {"Vzz_1e21_V_per_m2": 21.7, "asymmetry": 0.43, "isotope": "33S", "quadrupole_coupling_size_MHz": 36.4, "highest_NQR_line_MHz": 18.7}}}, "ground_state": {"method": "r²SCAN+rVV10", "program": "dft", "energy_above_hull_meV_per_atom": 235, "magnetic_order": "none"}, "notes_on_the_results": {"notes": ["By Löwdin's projections, N2's p orbital along the axis of Vzz holds 1.52 electrons, and the two across it 1.13 each on average; N3's p orbital along the axis of Vzz holds 0.99 electrons, and the two across it 1.40 each on average; N4's p orbital along the axis of Vzz holds 1.77 electrons, and the two across it 1.16 each on average. These counts move charge from anions to cations, so they compare only between sites with like neighbours, and to about 0.03 electron. In our tests such counts followed large changes of a gradient, but not always those of about 10%.", "Where the asymmetry is near 1, Vzz's sign and axis say little.", "The remaining notes are on the crystal's structure and ground state.", "Its volume ends 6% smaller than in the measured structure from which it began. The calculation leaves out thermal and zero-point expansion."]}, "run_times": {"this_property": ["r²SCAN+rVV10 single point with electric field gradients (42 atoms, 108 k-points): 17 s on 16 vCPUs (AMD EPYC).", "r²SCAN+rVV10 single point (42 atoms, 108 k-points): 21 s on 16 vCPUs (AMD EPYC).", "Together these used 10 vCPU-minutes."]}}